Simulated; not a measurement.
{"formula": "C11H13ClN2O2", "space_group": "P2_1", "property": "band gap", "method": {"name": "HSE06, without phonons or spin–orbit coupling, but for the values that name the coupling", "program": "dft", "known_error": "In our tests on crystals of molecules or rare-gas atoms, HSE06's gap was 2 to 4.6 eV narrower than our G₀W₀'s and 3.8 narrower than one measured band gap, though 0.3 above one edge of absorption."}, "notes": ["HSE06's band edges were sought on its k-mesh, at points where the ground state's bands lie at or near their edges, and where its own levels pointed to a narrower gap. So a place that symmetry doesn't fix is usually taken from those bands, and is only rough.", "Coordinates of k are in the reciprocal axes of the conventional cell."], "values": {"band_gap_eV": 4.17, "gap_type": "direct", "valence_top_at": "near k = (0.01, 0.46, 0.1)", "conduction_bottom_at": "near k = (0.01, 0.46, 0.1)", "least_direct_gap_eV": 4.17, "band_gap_with_spin_orbit_eV": 4.17}, "structure": {"cell": {"a": 7.394, "b": 5.247, "c": 14.329, "beta": 99.12}, "sites": [["C", "2a", 0.0016, 0, 0.3384], ["C", "2a", 0.0213, 0.7832, 0.3986], ["C", "2a", 0.1562, 0.1463, 0.3293], ["C", "2a", 0.188, 0.5172, 0.7023], ["C", "2a", 0.1899, 0.7095, 0.4492], ["C", "2a", 0.2738, 0.3148, 0.6666], ["C", "2a", 0.2721, 0.7167, 0.7703], ["C", "2a", 0.3089, 0.6305, 0.8737], ["C", "2a", 0.3237, 0.0728, 0.3791], ["C", "2a", 0.3408, 0.8577, 0.4383], ["C", "2a", 0.4406, 0.4081, 0.89], ["H", "2a", 0.0415, 0.7051, 0.8927], ["H", "2a", 0.079, 0.3917, 0.8775], ["H", "2a", 0.1545, 0.532, 0.9799], ["H", "2a", 0.1463, 0.312, 0.2837], ["H", "2a", 0.1787, 0.0233, 0.5677], ["H", "2a", 0.1825, 0.8834, 0.7663], ["H", "2a", 0.2031, 0.5415, 0.4938], ["H", "2a", 0.323, 0.8082, 0.1365], ["H", "2a", 0.3692, 0.7897, 0.917], ["H", "2a", 0.4035, 0.7816, 0.7535], ["H", "2a", 0.4163, 0.2605, 0.6793], ["H", "2a", 0.4451, 0.1823, 0.372], ["H", "2a", 0.4746, 0.8054, 0.4758], ["O", "2a", 0.4092, 0.2148, 0.9313], ["O", "2a", 0.4101, 0.9544, 0.1467], ["N", "2a", 0.1361, 0.5588, 0.9072], ["N", "2a", 0.1487, 0.1752, 0.6062], ["Cl", "2a", 0.111, 0.5607, 0.1247]], "relaxed_in": "r²SCAN+rVV10", "starting_structure": "a measured one from the Crystallography Open Database"}, "ground_state": {"method": "r²SCAN+rVV10", "program": "dft", "energy_above_hull_meV_per_atom": 155, "band_gap_eV": 3.46, "magnetic_order": "none"}, "notes_on_the_results": {"notes": ["The valence bands are as high at the zone-boundary point k = (0, 0.5, 0.5), to within 0.01 eV.", "Spin–orbit coupling doesn't change the gap in r²SCAN on this structure, and so is taken not to change HSE06's."]}, "run_times": {"this_property": ["HSE06 single point with band energies (58 atoms, 12 k-points, bands at 8 k-points): 36 s on 16 vCPUs (AMD EPYC).", "r²SCAN single point, 2 runs (58 atoms): 9 s (18 k-points) and 27 s (80 k-points) on 16 vCPUs (Intel Xeon).", "r²SCAN single point with band energies, 3 runs (58 atoms, 18 k-points): from 13 s (bands at 12 k-points) to 22 s (bands at 55 k-points) on 16 vCPUs (AMD EPYC), summing to 50 s.", "r²SCAN+SOC single point with band energies (58 atoms, 18 k-points, with a search for the band edges over many further k-points): 3.0 min on 16 vCPUs (Intel Xeon).", "Together these used 81 vCPU-minutes.", "Of these, the runs added for a study of the band edges with spin–orbit coupling (methods run: r²SCAN, r²SCAN+SOC) used 71 vCPU-minutes.", "A calculation may also rest on runs that weren't added for it."]}}